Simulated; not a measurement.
{"compound": "In(C11H24N3)3", "formula": "C33H72InN9", "g_per_mol": 709.8, "ligands_with_charges_guessed_from_their_bond_lengths": {"C11H24N3": "CCN(CC)C(=NC(C)C)[N-]C(C)C, bound by 2 N"}, "crystal": "The start is a measured structure (at 111 K, Gebhard et al., 2014, doi:10.1039/c3dt52746h; COD 7028602). As it's used here, it's in C2/c and is made of molecules, with 2 C33H72InN9 in a primitive cell.", "method": "Plane-wave PAW DFT in VASP 6.6.1, at 520 eV, without spin–orbit coupling. rev-vdW-DF2 relaxed the crystal, with its cell and in its starting symmetry unless a mode at Γ proved clearly unstable, and the free molecule. r²SCAN-D4, r²SCAN+rVV10 and, in all but the dearest crystals, PBE0-D4 are single points on those structures. The compound is taken to stay this crystal and to evaporate whole: melting, other crystal forms, the loss of a ligand and decomposition weren't calculated, so a value doesn't show that it can be sublimed. Each molecule is in a cube that keeps it over 9 Å from its images, with a dipole correction. The crystal's k-mesh is 2×2×1 for its energies, in a primitive cell of 10.3×10.3×19.7 Å, and repeats over at least 10.5 Å for its relaxation. PBE0's exact exchange is cut off at 7 Å in both phases. No larger or smaller molecule was tried in the vapour. Its vibrations weren't calculated, so it has no vapour pressure, and the crystal's stability is untested.", "known_errors": ["In a check against measurements, rev-vdW-DF2 met our marks for enthalpies and temperatures, but missed our mark for changes between like compounds. They're mostly halides, carbonyls, cyclopentadienyls and β-diketonates, with no amide or alkoxide. Some vibrations, single points and gases' shapes were redone after its first scores.", "On 69 measured crystals the enthalpy's mean error was 13% in rev-vdW-DF2, 13% in r²SCAN-D4, 19% in r²SCAN+rVV10 and 11% in PBE0-D4, with biases of +8%, +3%, +17% and +3%. Part of that is the measurements', as two of one compound differ by 13% on average, in the 39 that have several. In rev-vdW-DF2 the change between 92 like pairs was off by 14 kJ/mol (81% of its mean size), with the right sign in 40 of the 53 changes of 10 kJ/mol or more.", "On 29, the kelvins at which a measured pressure is reached were off by 8%, 12%, 8% and 12%, in that order of methods, and the pressures by a mean 1.0, 1.6, 1.0 and 1.7 powers of ten. For the 16 metal-organics, hypothetical packings included, log10 of the calculated pressure over the measured one averaged +1.2, +1.9, +0.1 and +2.4, and 9 M(acac)3's entropies of sublimation were 12 to 20% too high, which r²SCAN+rVV10's high enthalpies offset.", "Hypothetical packings were off by 24% in 25 enthalpies and 15% in 6 temperatures, in rev-vdW-DF2. The worst temperature, ZrBr4's, was off by -44%.", "A second DFT program, our DFT code, repeated 44 early crystals' static energies on the same structures. It differed by a mean 1.5% in r²SCAN+rVV10, but was always lower in rev-vdW-DF2: by 4 to 7% for compounds with carbon, and by up to 18% for halides.", "In small crystals, 680 eV (six tested) or finer grids (five) moved the static energies by 0.6% at most. Another 3 Å on the least vacuum and the mesh's least repeat (eleven) moved them by up to 0.3%, or 2% in SbI3. A larger cell for the vibrations moved six crystals' entropies by up to 1.6%, and their lowest optical modes by up to 7%, but in 39 whose first cell had forces of over 0.04 eV/Å it moved the entropy by up to 6%, and in 17 of those a low mode by 10 to 58%. ", "For a random 30 early molecules of over 35 atoms, a longer search of the gas's shapes, from another seed, gained at most 0.6 kJ/mol (0.3% of the static energy). "], "spin": {"net_unpaired_electrons": "0", "about": "No other spin of the crystal's own molecule was calculated."}, "sublimation": [{"change": "In(C11H24N3)3, crystal → In(C11H24N3)3, gas", "static_energy_kJ_per_mol": {"rev-vdW-DF2": 163.3, "r²SCAN-D4": 142.4, "r²SCAN+rVV10": 171.8, "PBE0-D4": 131.3, "range": "40.5 kJ/mol, 27% of their mean size"}, "enthalpy_at_298_K_kJ_per_mol_guessed_as_2RT_less": {"rev-vdW-DF2": 158.4, "r²SCAN-D4": 137.5, "r²SCAN+rVV10": 166.8, "PBE0-D4": 126.3, "range": "40.5 kJ/mol, 28% of their mean size"}}], "parts_of_the_first_static_energy_kJ_per_mol": {"parting_the_rigid_molecules_in_rev-vdW-DF2": 175.3, "their_relaxing_in_the_gas_in_rev-vdW-DF2": -11.9, "the_D4_term_of_r²SCAN-D4": 108.3, "the_D4_term_of_PBE0-D4": 165.0}, "in_rev-vdW-DF2": {"mean_bonds_Å": {"measured": {"In–N": 2.265}, "relaxed_crystal": {"In–N": 2.292}, "gas": {"In–N": 2.287}}, "crystal": {"density_g_per_cm3": 1.185, "short_contacts_between_molecules_Å": {"H···H": 2.06, "C···H": 2.84, "C···C": 3.63}, "space_group": "C2/c", "hall_symbol": "-C 2yc", "cell_Å_and_degrees": [16.077, 12.747, 19.655, 90.0, 98.95, 90.0], "fractional_sites": "In 0.0000 0.1912 0.2500; N 0.0783 0.3500 0.4316; N 0.0000 0.8684 0.2500; N 0.9727 0.2952 0.3389; N 0.1056 0.2393 0.3371; N 0.4458 0.5352 0.2802; C 0.0531 0.2947 0.3700; C 0.0000 0.9781 0.2500; C 0.1501 0.5196 0.4621; C 0.0782 0.2210 0.5272; C 0.0862 0.7504 0.3348; C 0.8281 0.3296 0.3571; C 0.9051 0.4597 0.2925; C 0.7556 0.7152 0.3315; C 0.6744 0.5740 0.3816; C 0.4413 0.5414 0.4052; C 0.3091 0.5207 0.3198; C 0.1593 0.4040 0.4439; C 0.0408 0.3214 0.4923; C 0.0786 0.8096 0.2663; C 0.9136 0.3779 0.3504; C 0.1838 0.1926 0.3722; C 0.4032 0.4951 0.3353; H 0.2120 0.5588 0.4693; H 0.1238 0.5290 0.5103; H 0.1081 0.5600 0.4207; H 0.0520 0.2059 0.5748; H 0.1472 0.2262 0.5410; H 0.0632 0.1533 0.4928; H 0.1468 0.7081 0.3442; H 0.0357 0.6919 0.3347; H 0.0839 0.8052 0.3779; H 0.8337 0.2722 0.3995; H 0.8026 0.2885 0.3090; H 0.7824 0.3902 0.3666; H 0.9655 0.5002 0.2923; H 0.8570 0.5188 0.2994; H 0.8868 0.4213 0.2420; H 0.7403 0.6819 0.2794; H 0.8150 0.6796 0.3566; H 0.2657 0.3002 0.3265; H 0.6274 0.5567 0.4152; H 0.7350 0.5396 0.4054; H 0.6540 0.5362 0.3313; H 0.4036 0.5192 0.4454; H 0.0058 0.0122 0.4212; H 0.9431 0.1276 0.4017; H 0.2795 0.4867 0.2704; H 0.3001 0.6063 0.3171; H 0.2761 0.4906 0.3608; H 0.1870 0.3981 0.3963; H 0.2039 0.3654 0.4852; H 0.9724 0.3111 0.4771; H 0.0491 0.3879 0.5288; H 0.1309 0.8657 0.2689; H 0.0857 0.7536 0.2245; H 0.9381 0.4197 0.3988; H 0.2001 0.2268 0.4243; H 0.9107 0.9090 0.3389"}, "gas": {"In(C11H24N3)3": {"search": "The learned potential OrbMol-v2 relaxed 40 shaken starts, with any groups turned, and no other isomer tried. DFT relaxed the shape that it has in the crystal's start, and the potential's lowest. They ended within 0.3 kJ/mol.", "ligand_atoms_at_bonding_distance": "In has 6 N", "dipole_D": 0.04, "structure_Å": "In 0.000 0.000 0.000; N 1.419 -2.145 3.202; N 1.744 3.579 -1.009; N -3.163 -1.434 -2.193; N 0.284 -0.252 2.256; N 1.090 -1.825 0.844; N 1.772 1.184 -0.830; N -0.084 2.281 -0.147; N -2.224 -0.502 -0.188; N -0.839 -0.887 -1.935; C 0.936 -1.415 2.112; C 1.150 2.360 -0.666; C -2.086 -0.946 -1.446; C 3.691 -1.693 4.108; C 0.015 -3.908 4.253; C 3.155 4.796 0.638; C 1.399 4.549 -3.274; C -3.789 -3.838 -2.068; C -4.470 0.094 -3.657; C -0.929 1.020 3.973; C 1.294 1.829 3.112; C 2.479 -3.363 -0.474; C 0.031 -3.832 -0.122; C 3.642 0.210 -2.092; C 3.783 0.472 0.408; C -1.737 3.700 0.989; C -2.155 2.870 -1.350; C -2.831 -1.912 1.742; C -3.975 0.294 1.340; C -0.123 0.573 -3.789; C 0.520 -1.860 -3.736; C 2.805 -2.595 3.244; C 0.549 -2.474 4.324; C 1.794 4.680 -0.056; C 2.328 3.778 -2.330; C -3.085 -2.729 -2.857; C -4.391 -0.660 -2.326; C 0.441 0.595 3.436; C 1.300 -3.228 0.494; C 3.227 1.068 -0.892; C -1.087 3.324 -0.346; C -3.323 -0.923 0.677; C -0.559 -0.836 -3.368; H 4.724 -2.076 4.134; H 3.326 -1.640 5.146; H 3.711 -0.671 3.699; H -0.619 -4.128 5.127; H 0.832 -4.646 4.237; H -0.590 -4.047 3.343; H 3.969 4.947 -0.089; H 3.372 3.881 1.211; H 3.163 5.651 1.333; H 0.463 3.989 -3.431; H 1.881 4.700 -4.253; H 1.141 5.540 -2.869; H -3.729 -4.795 -2.611; H -4.854 -3.608 -1.909; H -3.315 -3.967 -1.083; H -5.419 0.648 -3.731; H -4.414 -0.593 -4.516; H -3.641 0.814 -3.739; H -1.557 0.147 4.209; H -1.458 1.623 3.218; H -0.823 1.629 4.885; H 2.320 1.533 2.849; H 1.343 2.510 3.978; H 0.861 2.371 2.255; H 2.258 -2.832 -1.413; H 2.670 -4.421 -0.716; H 3.400 -2.932 -0.051; H -0.784 -3.853 0.616; H 0.215 -4.865 -0.462; H -0.296 -3.225 -0.981; H 3.250 0.620 -3.036; H 3.248 -0.812 -1.978; H 4.739 0.146 -2.170; H 3.598 1.150 1.254; H 4.871 0.307 0.330; H 3.290 -0.490 0.622; H -0.985 4.027 1.725; H -2.264 2.830 1.409; H -2.469 4.512 0.856; H -2.596 1.914 -1.023; H -1.712 2.722 -2.346; H -2.956 3.623 -1.438; H -3.641 -2.166 2.445; H -2.479 -2.843 1.273; H -1.993 -1.471 2.305; H -4.333 1.017 0.591; H -3.245 0.807 1.984; H -4.830 -0.010 1.966; H 0.168 0.591 -4.853; H -0.943 1.291 -3.645; H 0.734 0.900 -3.178; H 0.226 -2.879 -3.438; H 1.461 -1.616 -3.220; H 0.712 -1.857 -4.820; H 3.196 -2.607 2.216; H 2.850 -3.637 3.612; H -0.298 -1.774 4.323; H 1.089 -2.317 5.277; H 1.016 4.516 0.703; H 1.545 5.630 -0.565; H 2.546 2.793 -2.765; H 3.296 4.305 -2.237; H -2.024 -2.992 -2.979; H -3.513 -2.656 -3.874; H -4.435 0.064 -1.499; H -5.268 -1.324 -2.213; H 0.970 0.027 4.224; H 1.528 -3.803 1.412; H 3.669 2.076 -1.009; H -0.599 4.223 -0.768; H -4.085 -1.446 0.069; H -1.482 -1.077 -3.928"}}}, "run_times": ["r²SCAN single point on a molecule, to choose its spin, in VASP (115 atoms): 196 s on 32 vCPUs (AMD EPYC).", "rev-vdW-DF2 relaxation of a crystal and its cell in VASP (230 atoms): 2,165 s on 32 vCPUs (Intel Xeon).", "single points on a crystal, up to r²SCAN+rVV10, in VASP (230 atoms): 1,151 s on 32 vCPUs (AMD EPYC).", "single points on a crystal, up to PBE0, in VASP (230 atoms): 7,470 s on 32 vCPUs (AMD EPYC).", "rev-vdW-DF2 single point on a molecule in its crystal's shape, in VASP (115 atoms): 302 s on 32 vCPUs (AMD EPYC).", "a search of a molecule's shapes, with the learned potential OrbMol-v2 (115 atoms): 762 s on 8 vCPUs (Intel Xeon).", "rev-vdW-DF2 relaxation of a molecule in VASP, 2 runs (115 atoms): 1,705 to 2,034 s each on 32 vCPUs (Intel Xeon).", "single points on a molecule, up to r²SCAN+rVV10, in VASP (115 atoms): 1,116 s on 32 vCPUs (AMD EPYC).", "single points on a molecule, up to PBE0, in VASP (115 atoms): 2,219 s on 32 vCPUs (Intel Xeon)."]}